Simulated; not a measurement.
{"formula": "Ca2Au3Ga4Bi", "space_group": "P-4m2", "property": "plasma frequency and Fermi velocity", "method": {"name": "r²SCAN", "program": "The DFT code and BoltzTraP2 26.3.1", "known_error": "In our tests on 28 metals, its plasma frequencies missed the measured ones by 13% in the median and were mostly too high, most of all in the magnets Fe and FeSn, at 1.7 and 2.6 times the measured."}, "notes": ["BoltzTraP2 interpolated the bands from 594 irreducible k-points. The sums over the Fermi surface are at 300 K, without spin–orbit coupling. The plasma frequency is Drude's, unscreened. All electrons are taken to have one mean free path λ, which isn't calculated. Correlations that make electrons heavier are left out."], "values": {"plasma_frequency_eV": 4.53, "rms_fermi_velocity_1e5_m_per_s": 7.46, "resistivity_times_mean_free_path_1e-16_ohm_m2": 18.6, "lowest_plasma_frequency_eV": 3.31, "highest_plasma_frequency_eV": 5.03, "resistivity_times_mean_free_path_along_best_axis_1e-16_ohm_m2": 15.1, "resistivity_times_mean_free_path_along_worst_axis_1e-16_ohm_m2": 34.7}, "structure": {"cell": {"a": 4.404, "c": 11.221}, "sites": [["Ca", "2g", 0, 0.5, 0.269], ["Au", "1a", 0, 0, 0], ["Au", "2g", 0, 0.5, 0.6242], ["Ga", "1c", 0.5, 0.5, 0.5], ["Ga", "1d", 0, 0, 0.5], ["Ga", "2g", 0, 0.5, 0.8447], ["Bi", "1b", 0.5, 0.5, 0]], "relaxed_in": "r²SCAN", "starting_structure": "a calculated one from the Alexandria database"}, "ground_state": {"method": "r²SCAN", "program": "dft", "energy_above_hull_meV_per_atom": 82, "magnetic_order": "none"}, "notes_on_the_results": {"notes": ["The plasma frequency is 5.03 eV in the ab plane and 3.31 along c, with a root mean square of 4.53. On their own k-mesh, these sums have 0.31 states per eV and atom at the Fermi level.", "The resistivity times λ is 15.1 × 10⁻¹⁶ Ω m² in the ab plane and 34.7 along c, with a harmonic mean of 18.6."]}, "run_times": {"this_property": ["r²SCAN single point with band energies (10 atoms, 196 k-points, bands at 50 k-points): 28 s on 4 vCPUs (AMD EPYC).", "r²SCAN single point with band energies, 6 runs (10 atoms, 196 k-points): from 13 s (bands at 105 k-points) to 50 s (bands at 320 k-points) on 16 vCPUs (AMD EPYC), summing to 2.9 min.", "BoltzTraP2, band interpolation and Boltzmann transport, 4 runs (10 atoms, 5 bands): from 4 s (50 irreducible k-points) to 7 s (594 irreducible k-points) on 4 vCPUs (Intel Xeon), summing to 22 s.", "Together these used 50 vCPU-minutes."]}}